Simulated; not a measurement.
{"formula": "PtGa", "space_group": "P2_13", "property": "Seebeck coefficient against doping and temperature", "of": {"carriers": "electrons"}, "method": {"name": "Boltzmann equation at a constant relaxation time, on r²SCAN's bands with spin–orbit coupling", "program": "The DFT code and BoltzTraP2 26.3.1", "known_error": "In our tests on six undoped semimetals at 300 K, it had the wrong sign in four, and missed the measured coefficients by 9 to 177 μV/K. In later tests with the DFT code on ScAs and WSi₂, whose bands overlap by over 1 eV, it had the right signs, and missed their small coefficients by up to 7 μV/K. Our only test on a doped crystal whose bands overlap by over 0.1 eV in r²SCAN was Cu₃SbSe₄, which is really a semiconductor, and there it missed measured coefficients by up to 340 μV/K."}, "notes": ["Each mass is that of one parabolic band with as many electrons and the same conductivity or Seebeck coefficient. Those are of the electrons alone, and count the undoped crystal's own among them.", "While one sign of carrier conducts, the coefficient depends on how the relaxation time changes with energy, and not on its length. The second set of values has scattering in proportion to the density of states, which in doped crystals missed measurements by more, nearly always falling short, and sometimes had the wrong sign. Among undoped semimetals it had the measured sign in CoSi, NbP, NbAs, TaAs and ScAs, but on r²SCAN's bands not in Fe₂VAl.", "Doping only moves the Fermi level in the static crystal's bands, which is crude at 10²¹ per cm³. Phonon drag and polarons are left out, and whether the crystal can be so doped or so heated isn't calculated.", "The remaining notes are on the crystal's structure and ground state.", "A real form can lie above another if it is made at high pressure or temperature. DFT can also misrank two forms, as r²SCAN puts rutile above anatase, and hcp Co above bcc."], "caution": "Some of these results are doubtful; see the notes after them.", "values": {"net_doping_per_cm3": [1e+18, 1e+19, 1e+20, 1e+21], "seebeck_coefficient_microvolt_per_K": {"300 K": [17, 17, 17, 13], "600 K": [30, 30, 29, 20], "900 K": [36, 36, 35, 22]}, "seebeck_coefficient_with_scattering_by_density_of_states_microvolt_per_K": {"300 K": [-5, -5, -6, -14], "600 K": [-18, -18, -19, -30], "900 K": [-31, -31, -32, -39]}, "conductivity_over_relaxation_time_1e18_per_ohm_m_s": {"300 K": [180, 180, 170, 150], "600 K": [180, 180, 170, 150], "900 K": [180, 180, 180, 160]}, "undoped_seebeck_coefficient_microvolt_per_K": {"300 K": 17, "600 K": 30, "900 K": 36}, "undoped_seebeck_coefficient_with_scattering_by_density_of_states_microvolt_per_K": {"300 K": -5, "600 K": -18, "900 K": -31}, "undoped_conductivity_over_relaxation_time_1e18_per_ohm_m_s": {"300 K": 180, "600 K": 180, "900 K": 180}, "undoped_carriers_of_each_sign_per_cm3": {"300 K": 1.2e+21, "600 K": 1.3e+21, "900 K": 1.4e+21}, "fermi_level_above_the_conduction_band_bottom_eV": {"300 K": [0.76, 0.76, 0.76, 0.84], "600 K": [0.77, 0.77, 0.77, 0.85], "900 K": [0.78, 0.78, 0.79, 0.86]}, "conductivity_mass_in_electron_masses": {"300 K": [0.46, 0.46, 0.46, 0.47], "600 K": [0.46, 0.46, 0.46, 0.48], "900 K": [0.47, 0.47, 0.47, 0.48]}, "seebeck_mass_in_electron_masses": {"300 K": [0.71, 0.71, 0.72, 0.79], "600 K": [0.73, 0.73, 0.74, 0.8], "900 K": [0.76, 0.76, 0.76, 0.81]}, "overlap_of_these_bands_eV": 1.05}, "structure": {"cell": {"a": 4.919}, "sites": [["Pt", "4a", 0.3511, 0.3511, 0.3511], ["Ga", "4a", 0.657, 0.657, 0.657]], "relaxed_in": "r²SCAN", "starting_structure": "a calculated one from the Materials Project"}, "ground_state": {"method": "r²SCAN", "program": "dft", "energy_above_hull_meV_per_atom": 32, "magnetic_order": "none"}, "notes_on_the_results": {"notes": ["The undoped crystal's own electrons and holes change the coefficient by 10 μV/K or more up to 10²¹ per cm³ at 300 K, up to 10²¹ at 600 K and up to 10²¹ at 900 K, and the second set's often at heavier doping and lower temperature too. Those values, of which some even have their sign reversed, hang on the overlap, and on giving electrons and holes the same relaxation time. HSE06 gives these bands no gap.", "The bands have an overlap of 1.05 eV, against an overlap of 1.26 eV without spin–orbit coupling. A narrow gap or an overlap can change much with the method, and these results with it.", "Within 0.3 eV of their bottom, the conduction bands have minima at R (one valley, shared by 2 bands). Valleys with a barrier of under 15 meV between them count as one.", "BoltzTraP2 interpolated the bands from 702 k-points that symmetry leaves distinct, and misses further points in and around the overlap by about 5 meV.", "If the real crystal has a gap, even HSE06 may leave it too narrow or closed, since the structure was relaxed without one, which can move the bonds that set it.", "The undoped values hang on the overlap, and the coefficient above all on the assumption that electrons and holes have the same relaxation time. At 300, 600 and 900 K the two sets disagree even in its sign, so the bands alone don't settle it.", "No doping that was calculated gives the coefficient the carriers' own sign, so they have no power factor.", "The remaining notes are on the crystal's structure and ground state.", "The crystal lies 32 meV per atom above another structure of this formula, one from Alexandria in space group P6_3/mmc."]}, "run_times": {"this_property": ["r²SCAN+SOC single point with band energies, 4 runs (8 atoms, 432 k-points): from 17 s (bands at 35 k-points) to 53 s (bands at 256 k-points) on 16 vCPUs (AMD EPYC), summing to 2.6 min.", "BoltzTraP2, band interpolation and Boltzmann transport (8 atoms, 14 bands, 702 irreducible k-points): 28 s on 4 vCPUs (AMD EPYC).", "BoltzTraP2, band interpolation and search for valleys (8 atoms, 14 bands, 702 irreducible k-points): 25 s on 4 vCPUs (AMD EPYC).", "Together these used 46 vCPU-minutes."]}}